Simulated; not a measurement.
{"formula": "Mg2Co3Sn", "space_group": "R-3m", "property": "plasma frequency and Fermi velocity", "method": {"name": "r²SCAN", "program": "The DFT code and BoltzTraP2 26.3.1", "known_error": "In our tests on 28 metals, its plasma frequencies missed the measured ones by 13% in the median and were mostly too high, most of all in the magnets Fe and FeSn, at 1.7 and 2.6 times the measured."}, "notes": ["BoltzTraP2 interpolated the bands from 580 irreducible k-points. The sums over the Fermi surface are at 300 K, without spin–orbit coupling. The plasma frequency is Drude's, unscreened. All electrons are taken to have one mean free path λ, which isn't calculated. Correlations that make electrons heavier are left out.", "These are the figures of the magnetic order that is given, and can change much with that order.", "The remaining notes are on the crystal's structure and ground state.", "r²SCAN puts the magnetic metals Cr, Fe and Co too low in energy beside many of their compounds, so one that has been made can seem unstable, most of all where that element is among its competing phases.", "r²SCAN can give a metal moments that are too large, or that the real one lacks, and can choose the wrong order."], "values": {"plasma_frequency_eV": 4.16, "rms_fermi_velocity_1e5_m_per_s": 5.63, "resistivity_times_mean_free_path_1e-16_ohm_m2": 19.4, "lowest_plasma_frequency_eV": 4.15, "highest_plasma_frequency_eV": 4.17, "resistivity_times_mean_free_path_along_best_axis_1e-16_ohm_m2": 18.8, "resistivity_times_mean_free_path_along_worst_axis_1e-16_ohm_m2": 20.7, "spin_polarisation_of_current_percent": 86}, "structure": {"cell": {"a": 5.023, "c": 12.788}, "sites": [["Mg", "6c", 0, 0, 0.386], ["Co", "9d", 0.5, 0, 0.5], ["Sn", "3a", 0, 0, 0]], "relaxed_in": "r²SCAN", "starting_structure": "a guess, made by putting other elements into a known structure and scaling its cell"}, "ground_state": {"method": "r²SCAN", "program": "dft", "energy_above_hull_meV_per_atom": 134, "magnetic_order": "ferromagnetic"}, "notes_on_the_results": {"notes": ["The plasma frequency is 4.17 eV in the ab plane and 4.15 along c, with a root mean square of 4.16.", "The resistivity times λ is 18.8 × 10⁻¹⁶ Ω m² in the ab plane and 20.7 along c, with a harmonic mean of 19.4.", "The mean plasma frequency is 4.02 eV for the majority spin and 1.10 eV for the minority spin, which add in squares. In these sums the two spins have 0.18 and 0.15 states per eV and atom, with root-mean-square velocities of 7.33 and 2.22 × 10⁵ m/s. With one relaxation time, the current's spin polarisation is 86%, in favour of the majority spin."]}, "run_times": {"this_property": ["r²SCAN single point with band energies, 5 runs (6 atoms, 1,024 k-points, spin-polarised): from 12 s (bands at 85 k-points) to 19 s (bands at 580 k-points) on 16 vCPUs (AMD EPYC), summing to 79 s.", "BoltzTraP2, band interpolation and Boltzmann transport, 3 runs (6 atoms): from 16 s (9 bands, 85 irreducible k-points) to 20 s (10 bands, 580 irreducible k-points) on 4 vCPUs (AMD EPYC), summing to 55 s.", "Together these used 25 vCPU-minutes."]}}